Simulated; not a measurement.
{"material": "amorphous Zr₀.₉Ti₀.₁O₁.₂₂N₀.₅₂ on GaN", "family": "amorphous insulators on GaN and silicon carbide", "design": {"channel": "GaN", "host": "Zr", "guest": "Ti", "share": 0.1, "nitrogen": 0.3}, "what": "one periodic stack of amorphous Zr₀.₉Ti₀.₁O₁.₂₂N₀.₅₂ and GaN(0001), with two interfaces", "formula": "Ga120Ti4Zr36H18N144O53", "method": "Quenched from the melt with the learned potential PET-MAD, and partly relaxed in r²SCAN with the channel's inner planes held. The barriers use this stack's line-up, HSE06 edges for the channel, and dielectric-dependent PBE0 edges for the vibrating glass. The channel is two mirrored halves, whose backs are capped with hydrogen and face each other across a gap.", "check_against_measurements": {"summary": "Barriers for holes were compared with 18 photoemission values from three groups, mostly of simple oxides on GaN. A change of insulator within one group's values was 0.63 eV off, against 1.03 eV for predicting no change, but among the metal oxides alone it was hardly better than predicting no change. Barriers for electrons failed the same check (1.6 eV off, no better than no change), and oxynitrides, the interface's own dipole and the other properties are unchecked.", "properties": {"barrier for holes": {"bar": "missed, with an error in a change of 0.63 eV, where 0.5 was allowed and predicting no change gives 1.03", "least_change_taken_as_resolved": "0.65 eV"}}, "failed": {"barrier for electrons": "an error in a change of 1.63 eV, against a bar of 0.50 and 1.60 for predicting no change"}}, "known_limit": "Against 12 measured cases on GaN and SiC, ten of this method's conduction edges were within about 0.8 eV, as often high as low. MgO's was about 3 eV too low, and that of an oxide of Al and Ti 1.5 eV too high. So a change in the barrier for electrons between insulators was no better than predicting none.", "caveats": ["By our own rule, a cell is partly crystallised if its cations' strongest Bragg peak is over half a perfect crystal's. Glassy ones have 0.15 to 0.4 of it, and some lie between.", "The hybrid's gaps of these glasses can miss those of real films by about 2 eV either way. Silica's is 9.9 eV against a measured 8.9 (Afanas'ev and Stesmans, 2000), and MgO's barriers on GaN are 2.3 eV for holes and 0.1 for electrons, against a measured 1.2 and 2.8 (Supardan and colleagues, 2019)."], "against_photoemission": "This very pair wasn't compared. In the check's ZrO₂ on GaN, the insulator's conduction edge over the channel's valence edge is 0.32 eV below one group's measured value, and the barrier for holes is 0.75 eV above one group's measured value. Nitrogen moves the valence edge, and this design may miss by another amount.", "quench_ps": 13.8, "partly_crystallised": false, "strongest_bragg_peak_of_the_cations": 0.42, "barriers_ev": {"electrons": 0.644, "holes": 0.033}, "r2scan_gap_at_one_k_point_ev": 2.081, "largest_force_left_ev_angstrom": 0.061, "structure_from_learned_potential": {"lattice_angstrom": [[9.567, 5.524, 0.0], [-9.567, 5.524, 0.0], [0.0, 0.0, 44.69]], "sites_fractional": [["Ga", 0.0031, 0.4965, 0.6294], ["Ga", 0.1688, 0.8277, 0.6286], ["Ga", 0.9999, 0.9951, 0.6249], ["Ga", 0.1685, 0.3265, 0.6283], ["Ga", 0.338, 0.6629, 0.6281], ["Ga", 0.3396, 0.1648, 0.6263], ["Ga", 0.5046, 0.496, 0.626], ["Ga", 0.6668, 0.8307, 0.6243], ["Ga", 0.5003, 0.9942, 0.6285], ["Ga", 0.6688, 0.3266, 0.628], ["Ga", 0.8384, 0.6662, 0.6289], ["Ga", 0.8327, 0.162, 0.63], ["N", 0.1699, 0.6618, 0.6142], ["N", 0.3336, 0.9954, 0.6139], ["N", 0.1702, 0.1626, 0.6132], ["N", 0.3351, 0.4948, 0.6143], ["N", 0.4995, 0.8292, 0.6124], ["N", 0.5049, 0.3308, 0.6128], ["N", 0.6711, 0.6638, 0.6131], ["N", 0.8343, 0.9989, 0.6127], ["N", 0.6678, 0.1611, 0.6136], ["N", 0.8353, 0.4965, 0.615], ["N", 0.0045, 0.83, 0.6132], ["N", 0.001, 0.328, 0.6145], ["Ga", 0.1669, 0.6658, 0.5702], ["Ga", 0.3332, 0.9989, 0.5699], ["Ga", 0.1675, 0.1668, 0.5694], ["Ga", 0.3331, 0.4994, 0.5699], ["Ga", 0.4993, 0.833, 0.5692], ["Ga", 0.501, 0.3329, 0.5692], ["Ga", 0.6679, 0.6662, 0.5693], ["Ga", 0.8335, 0.0011, 0.5692], ["Ga", 0.667, 0.1657, 0.5701], ["Ga", 0.8338, 0.4995, 0.5705], ["Ga", 0.0008, 0.8324, 0.5695], ["Ga", 0.9997, 0.3324, 0.5705], ["N", 0.0, 0.5, 0.5554], ["N", 0.1667, 0.8333, 0.5554], ["N", 0.0, 0.0, 0.5554], ["N", 0.1667, 0.3333, 0.5554], ["N", 0.3333, 0.6667, 0.5554], ["N", 0.3333, 0.1667, 0.5554], ["N", 0.5, 0.5, 0.5554], ["N", 0.6667, 0.8333, 0.5554], ["N", 0.5, 0.0, 0.5554], ["N", 0.6667, 0.3333, 0.5554], ["N", 0.8333, 0.6667, 0.5554], ["N", 0.8333, 0.1667, 0.5554], ["Ga", 0.0, 0.5, 0.5116], ["Ga", 0.1667, 0.8333, 0.5116], ["Ga", 0.0, 0.0, 0.5116], ["Ga", 0.1667, 0.3333, 0.5116], ["Ga", 0.3333, 0.6667, 0.5116], ["Ga", 0.3333, 0.1667, 0.5116], ["Ga", 0.5, 0.5, 0.5116], ["Ga", 0.6667, 0.8333, 0.5116], ["Ga", 0.5, 0.0, 0.5116], ["Ga", 0.6667, 0.3333, 0.5116], ["Ga", 0.8333, 0.6667, 0.5116], ["Ga", 0.8333, 0.1667, 0.5116], ["N", 0.1667, 0.6667, 0.4973], ["N", 0.3333, 1.0, 0.4973], ["N", 0.1667, 0.1667, 0.4973], ["N", 0.3333, 0.5, 0.4973], ["N", 0.5, 0.8333, 0.4973], ["N", 0.5, 0.3333, 0.4973], ["N", 0.6667, 0.6667, 0.4973], ["N", 0.8333, 1.0, 0.4973], ["N", 0.6667, 0.1667, 0.4973], ["N", 0.8333, 0.5, 0.4973], ["N", 0.0, 0.8333, 0.4973], ["N", 1.0, 0.3333, 0.4973], ["Ga", 0.1667, 0.6667, 0.4535], ["Ga", 0.3333, 1.0, 0.4535], ["Ga", 0.1667, 0.1667, 0.4535], ["Ga", 0.3333, 0.5, 0.4535], ["Ga", 0.5, 0.8333, 0.4535], ["Ga", 0.5, 0.3333, 0.4535], ["Ga", 0.6667, 0.6667, 0.4535], ["Ga", 0.8333, 1.0, 0.4535], ["Ga", 0.6667, 0.1667, 0.4535], ["Ga", 0.8333, 0.5, 0.4535], ["Ga", 0.0, 0.8333, 0.4535], ["Ga", 1.0, 0.3333, 0.4535], ["N", 0.0, 0.5, 0.4392], ["N", 0.1667, 0.8333, 0.4392], ["N", 0.0, 0.0, 0.4392], ["N", 0.1667, 0.3333, 0.4392], ["N", 0.3333, 0.6667, 0.4392], ["N", 0.3333, 0.1667, 0.4392], ["N", 0.5, 0.5, 0.4392], ["N", 0.6667, 0.8333, 0.4392], ["N", 0.5, 0.0, 0.4392], ["N", 0.6667, 0.3333, 0.4392], ["N", 0.8333, 0.6667, 0.4392], ["N", 0.8333, 0.1667, 0.4392], ["Ga", 0.0, 0.5, 0.3954], ["Ga", 0.1667, 0.8333, 0.3954], ["Ga", 0.0, 0.0, 0.3954], ["Ga", 0.1667, 0.3333, 0.3954], ["Ga", 0.3333, 0.6667, 0.3954], ["Ga", 0.3333, 0.1667, 0.3954], ["Ga", 0.5, 0.5, 0.3954], ["Ga", 0.6667, 0.8333, 0.3954], ["Ga", 0.5, 0.0, 0.3954], ["Ga", 0.6667, 0.3333, 0.3954], ["Ga", 0.8333, 0.6667, 0.3954], ["Ga", 0.8333, 0.1667, 0.3954], ["N", 0.1667, 0.6667, 0.381], ["N", 0.3333, 1.0, 0.381], ["N", 0.1667, 0.1667, 0.381], ["N", 0.3333, 0.5, 0.381], ["N", 0.5, 0.8333, 0.381], ["N", 0.5, 0.3333, 0.381], ["N", 0.6667, 0.6667, 0.381], ["N", 0.8333, 1.0, 0.381], ["N", 0.6667, 0.1667, 0.381], ["N", 0.8333, 0.5, 0.381], ["N", 0.0, 0.8333, 0.381], ["N", 1.0, 0.3333, 0.381], ["H", 0.3333, 1.0, 0.3582], ["H", 0.1667, 0.1667, 0.3582], ["H", 0.3333, 0.5, 0.3582], ["H", 0.5, 0.8333, 0.3582], ["H", 0.6667, 0.6667, 0.3582], ["H", 0.6667, 0.1667, 0.3582], ["H", 0.8333, 0.5, 0.3582], ["H", 0.0, 0.8333, 0.3582], ["H", 1.0, 0.3333, 0.3582], ["Ga", 0.9969, 0.5019, 0.0036], ["Ga", 0.1652, 0.8332, 0.9984], ["Ga", 0.9982, 0.0015, 0.0081], ["Ga", 0.1652, 0.3379, 0.002], ["Ga", 0.3341, 0.6705, 0.0012], ["Ga", 0.3308, 0.1654, 0.9986], ["Ga", 0.4942, 0.4991, 0.9995], ["Ga", 0.6665, 0.8356, 0.9987], ["Ga", 0.5077, 0.0034, 0.9978], ["Ga", 0.6638, 0.3362, 0.0009], ["Ga", 0.8265, 0.6657, 0.9979], ["Ga", 0.8366, 0.1759, 0.0008], ["N", 0.1661, 0.6706, 0.0146], ["N", 0.334, 0.9991, 0.0126], ["N", 0.1662, 0.1688, 0.0147], ["N", 0.3322, 0.5019, 0.0152], ["N", 0.5034, 0.8381, 0.0147], ["N", 0.4935, 0.3326, 0.0145], ["N", 0.6628, 0.6672, 0.0135], ["N", 0.8316, 0.0035, 0.0142], ["N", 0.6694, 0.1727, 0.0149], ["N", 0.8294, 0.5037, 0.015], ["N", 0.9964, 0.8322, 0.0137], ["N", 0.0011, 0.3372, 0.0165], ["Ga", 0.1674, 0.6678, 0.0583], ["Ga", 0.3341, 0.9997, 0.0569], ["Ga", 0.169, 0.1687, 0.059], ["Ga", 0.3342, 0.5008, 0.0585], ["Ga", 0.5009, 0.8347, 0.0579], ["Ga", 0.4992, 0.3335, 0.0579], ["Ga", 0.6661, 0.6666, 0.0574], ["Ga", 0.8307, 0.0, 0.0588], ["Ga", 0.6665, 0.1673, 0.0581], ["Ga", 0.832, 0.5001, 0.0584], ["Ga", 0.9995, 0.8306, 0.0585], ["Ga", 0.0, 0.3335, 0.0593], ["N", 0.0, 0.5, 0.0724], ["N", 0.1667, 0.8333, 0.0724], ["N", 0.0, 0.0, 0.0724], ["N", 0.1667, 0.3333, 0.0724], ["N", 0.3333, 0.6667, 0.0724], ["N", 0.3333, 0.1667, 0.0724], ["N", 0.5, 0.5, 0.0724], ["N", 0.6667, 0.8333, 0.0724], ["N", 0.5, 0.0, 0.0724], ["N", 0.6667, 0.3333, 0.0724], ["N", 0.8333, 0.6667, 0.0724], ["N", 0.8333, 0.1667, 0.0724], ["Ga", 0.0, 0.5, 0.1162], ["Ga", 0.1667, 0.8333, 0.1162], ["Ga", 0.0, 0.0, 0.1162], ["Ga", 0.1667, 0.3333, 0.1162], ["Ga", 0.3333, 0.6667, 0.1162], ["Ga", 0.3333, 0.1667, 0.1162], ["Ga", 0.5, 0.5, 0.1162], ["Ga", 0.6667, 0.8333, 0.1162], ["Ga", 0.5, 0.0, 0.1162], ["Ga", 0.6667, 0.3333, 0.1162], ["Ga", 0.8333, 0.6667, 0.1162], ["Ga", 0.8333, 0.1667, 0.1162], ["N", 0.1667, 0.6667, 0.1306], ["N", 0.3333, 1.0, 0.1306], ["N", 0.1667, 0.1667, 0.1306], ["N", 0.3333, 0.5, 0.1306], ["N", 0.5, 0.8333, 0.1306], ["N", 0.5, 0.3333, 0.1306], ["N", 0.6667, 0.6667, 0.1306], ["N", 0.8333, 1.0, 0.1306], ["N", 0.6667, 0.1667, 0.1306], ["N", 0.8333, 0.5, 0.1306], ["N", 0.0, 0.8333, 0.1306], ["N", 1.0, 0.3333, 0.1306], ["Ga", 0.1667, 0.6667, 0.1743], ["Ga", 0.3333, 1.0, 0.1743], ["Ga", 0.1667, 0.1667, 0.1743], ["Ga", 0.3333, 0.5, 0.1743], ["Ga", 0.5, 0.8333, 0.1743], ["Ga", 0.5, 0.3333, 0.1743], ["Ga", 0.6667, 0.6667, 0.1743], ["Ga", 0.8333, 1.0, 0.1743], ["Ga", 0.6667, 0.1667, 0.1743], ["Ga", 0.8333, 0.5, 0.1743], ["Ga", 0.0, 0.8333, 0.1743], ["Ga", 1.0, 0.3333, 0.1743], ["N", 0.0, 0.5, 0.1887], ["N", 0.1667, 0.8333, 0.1887], ["N", 0.0, 0.0, 0.1887], ["N", 0.1667, 0.3333, 0.1887], ["N", 0.3333, 0.6667, 0.1887], ["N", 0.3333, 0.1667, 0.1887], ["N", 0.5, 0.5, 0.1887], ["N", 0.6667, 0.8333, 0.1887], ["N", 0.5, 0.0, 0.1887], ["N", 0.6667, 0.3333, 0.1887], ["N", 0.8333, 0.6667, 0.1887], ["N", 0.8333, 0.1667, 0.1887], ["Ga", 0.0, 0.5, 0.2325], ["Ga", 0.1667, 0.8333, 0.2325], ["Ga", 0.0, 0.0, 0.2325], ["Ga", 0.1667, 0.3333, 0.2325], ["Ga", 0.3333, 0.6667, 0.2325], ["Ga", 0.3333, 0.1667, 0.2325], ["Ga", 0.5, 0.5, 0.2325], ["Ga", 0.6667, 0.8333, 0.2325], ["Ga", 0.5, 0.0, 0.2325], ["Ga", 0.6667, 0.3333, 0.2325], ["Ga", 0.8333, 0.6667, 0.2325], ["Ga", 0.8333, 0.1667, 0.2325], ["N", 0.1667, 0.6667, 0.2468], ["N", 0.3333, 1.0, 0.2468], ["N", 0.1667, 0.1667, 0.2468], ["N", 0.3333, 0.5, 0.2468], ["N", 0.5, 0.8333, 0.2468], ["N", 0.5, 0.3333, 0.2468], ["N", 0.6667, 0.6667, 0.2468], ["N", 0.8333, 1.0, 0.2468], ["N", 0.6667, 0.1667, 0.2468], ["N", 0.8333, 0.5, 0.2468], ["N", 0.0, 0.8333, 0.2468], ["N", 1.0, 0.3333, 0.2468], ["H", 0.3333, 1.0, 0.2696], ["H", 0.1667, 0.1667, 0.2696], ["H", 0.3333, 0.5, 0.2696], ["H", 0.5, 0.8333, 0.2696], ["H", 0.6667, 0.6667, 0.2696], ["H", 0.6667, 0.1667, 0.2696], ["H", 0.8333, 0.5, 0.2696], ["H", 0.0, 0.8333, 0.2696], ["H", 1.0, 0.3333, 0.2696], ["O", 0.1599, 0.299, 0.67], ["Zr", 0.1282, 0.538, 0.754], ["O", 0.8147, 0.8284, 0.8636], ["O", 0.3701, 0.6717, 0.6701], ["O", 0.1659, 0.1453, 0.905], ["N", 0.5051, 0.6285, 0.846], ["O", 0.6654, 0.7634, 0.7778], ["Zr", 0.9708, 0.649, 0.9305], ["N", 0.0585, 0.0894, 0.8464], ["Zr", 0.9998, 0.7242, 0.7016], ["N", 0.6371, 0.2378, 0.7884], ["N", 0.6192, 0.6218, 0.9082], ["Zr", 0.7181, 0.0632, 0.9285], ["O", 0.6353, 0.1661, 0.9028], ["N", 0.809, 0.6456, 0.9554], ["N", 0.0762, 0.069, 0.7749], ["O", 0.2579, 0.022, 0.8355], ["Zr", 0.8004, 0.8206, 0.9075], ["O", 0.7251, 0.5229, 0.7808], ["Zr", 0.1987, 0.1735, 0.8116], ["Zr", 0.0263, 0.8904, 0.8524], ["O", 0.8571, 0.173, 0.791], ["O", 0.4372, 0.7179, 0.7253], ["Ti", 0.6548, 0.4988, 0.9342], ["O", 0.2985, 0.6924, 0.8435], ["Zr", 0.4188, 0.1307, 0.8652], ["Zr", 0.4993, 0.1629, 0.9345], ["O", 0.5239, 0.4975, 0.6683], ["Zr", 0.3059, 0.3128, 0.9304], ["O", 0.6831, 0.8462, 0.9571], ["N", 0.9672, 0.4877, 0.7878], ["Zr", 0.9891, 0.347, 0.8199], ["N", 0.9264, 0.345, 0.7345], ["O", 0.7971, 0.5455, 0.7235], ["O", 0.8995, 0.2742, 0.9073], ["O", 0.6196, 0.2447, 0.8465], ["O", 0.0127, 0.4857, 0.6707], ["O", 0.4598, 0.4933, 0.7914], ["O", 0.6676, 0.826, 0.6661], ["O", 0.6597, 0.9042, 0.8309], ["Zr", 0.2962, 0.8467, 0.8146], ["Zr", 0.4671, 0.1031, 0.7613], ["Zr", 0.5172, 0.3386, 0.696], ["O", 0.3638, 0.6608, 0.8972], ["O", 0.5191, 0.9562, 0.7855], ["O", 0.3835, 0.2302, 0.7813], ["Zr", 0.3479, 0.3855, 0.753], ["N", 0.1911, 0.4077, 0.7347], ["Ti", 0.7383, 0.6584, 0.746], ["O", 0.4595, 0.9613, 0.729], ["O", 0.876, 0.2028, 0.9603], ["O", 0.4068, 0.3062, 0.8419], ["O", 0.3511, 0.1862, 0.6683], ["N", 0.8252, 0.1529, 0.6737], ["Zr", 0.8272, 0.9722, 0.6933], ["Zr", 0.7026, 0.7434, 0.822], ["O", 0.0049, 0.1333, 0.7162], ["O", 0.1617, 0.346, 0.9604], ["Zr", 0.568, 0.3688, 0.8075], ["Zr", 0.5066, 0.8096, 0.8645], ["O", 0.256, 0.9306, 0.7765], ["Zr", 0.3294, 0.539, 0.8154], ["O", 0.643, 0.2957, 0.6697], ["O", 0.9918, 0.9948, 0.6668], ["O", 0.1637, 0.3763, 0.905], ["N", 0.4856, 0.9771, 0.6705], ["N", 0.3077, 0.1549, 0.9562], ["N", 0.0008, 0.8176, 0.9008], ["Ti", 0.0245, 0.3735, 0.9395], ["O", 0.4642, 0.9698, 0.8448], ["Zr", 0.7811, 0.387, 0.7533], ["O", 0.7889, 0.4852, 0.9082], ["Zr", 0.0141, 0.3332, 0.6931], ["N", 0.56, 0.0393, 0.9574], ["N", 0.3406, 0.0141, 0.903], ["O", 0.1256, 0.8183, 0.9571], ["Zr", 0.175, 0.9814, 0.9251], ["N", 0.1203, 0.9412, 0.7164], ["O", 0.7224, 0.0278, 0.7274], ["Zr", 0.5837, 0.8645, 0.7515], ["N", 0.8457, 0.2007, 0.8506], ["O", 0.9844, 0.4902, 0.9625], ["O", 0.3314, 0.2429, 0.7222], ["O", 0.896, 0.0358, 0.9123], ["N", 0.7031, 0.5287, 0.8402], ["Zr", 0.3391, 0.8138, 0.6951], ["N", 0.6206, 0.8775, 0.9027], ["Zr", 0.6362, 0.1242, 0.6963], ["Zr", 0.6754, 0.1009, 0.8196], ["O", 0.1036, 0.7604, 0.8317], ["O", 0.1703, 0.4067, 0.8477], ["O", 0.4774, 0.4932, 0.9569], ["O", 0.5308, 0.5078, 0.7278], ["O", 0.6298, 0.3421, 0.9601], ["Zr", 0.0066, 0.2087, 0.7589], ["N", 0.9655, 0.4879, 0.851], ["O", 0.1459, 0.6808, 0.7242], ["O", 0.2869, 0.6614, 0.787], ["O", 0.9315, 0.7596, 0.7535], ["N", 0.4774, 0.3271, 0.905], ["Zr", 0.1739, 0.5481, 0.8778], ["N", 0.1656, 0.3411, 0.793], ["O", 0.3562, 0.6816, 0.9613], ["N", 0.7176, 0.7829, 0.7206], ["O", 0.9046, 0.784, 0.8158], ["N", 0.5909, 0.2466, 0.728], ["Ti", 0.0969, 0.927, 0.7572], ["Zr", 0.5376, 0.6597, 0.6934], ["Zr", 0.5493, 0.4896, 0.8701], ["O", 0.0698, 0.5489, 0.9132], ["Zr", 0.4987, 0.7034, 0.9328], ["O", 0.872, 0.6924, 0.6693], ["Zr", 0.7945, 0.3372, 0.8759], ["Zr", 0.1696, 0.1233, 0.6923], ["O", 0.1713, 0.8013, 0.6705], ["Zr", 0.9092, 0.5921, 0.8182], ["Zr", 0.0158, 0.1842, 0.8822]]}, "structure_after_r2scan": {"lattice_angstrom": [[9.567, 5.524, 0.0], [-9.567, 5.524, 0.0], [0.0, 0.0, 44.69]], "sites_fractional": [["Ga", 0.0028, 0.4963, 0.6292], ["Ga", 0.1682, 0.8276, 0.629], ["Ga", 0.0007, 0.9954, 0.6256], ["Ga", 0.168, 0.3264, 0.6283], ["Ga", 0.3377, 0.6633, 0.628], ["Ga", 0.3389, 0.1652, 0.6267], ["Ga", 0.5046, 0.4962, 0.6261], ["Ga", 0.6671, 0.8308, 0.6245], ["Ga", 0.4999, 0.9942, 0.6286], ["Ga", 0.6684, 0.3265, 0.628], ["Ga", 0.8389, 0.666, 0.629], ["Ga", 0.8325, 0.1619, 0.6301], ["N", 0.1697, 0.6621, 0.614], ["N", 0.3331, 0.9957, 0.6139], ["N", 0.1701, 0.1628, 0.6131], ["N", 0.3351, 0.4948, 0.6142], ["N", 0.4999, 0.8294, 0.6122], ["N", 0.5046, 0.3308, 0.6127], ["N", 0.6715, 0.664, 0.6131], ["N", 0.8351, 0.9989, 0.6129], ["N", 0.6677, 0.1612, 0.6135], ["N", 0.8351, 0.4963, 0.6148], ["N", 0.0047, 0.8305, 0.6132], ["N", 0.0009, 0.328, 0.6143], ["Ga", 0.1669, 0.666, 0.5703], ["Ga", 0.333, 0.999, 0.5702], ["Ga", 0.1673, 0.1667, 0.5696], ["Ga", 0.333, 0.4994, 0.5701], ["Ga", 0.4994, 0.8332, 0.5693], ["Ga", 0.5009, 0.3328, 0.5694], ["Ga", 0.668, 0.6663, 0.5695], ["Ga", 0.8338, 0.0012, 0.5695], ["Ga", 0.667, 0.1657, 0.5702], ["Ga", 0.8336, 0.4995, 0.5706], ["Ga", 0.0009, 0.8327, 0.5698], ["Ga", 0.9996, 0.3324, 0.5706], ["N", 0.0, 0.5, 0.5554], ["N", 0.1667, 0.8333, 0.5554], ["N", 0.0, 0.0, 0.5554], ["N", 0.1667, 0.3333, 0.5554], ["N", 0.3333, 0.6667, 0.5554], ["N", 0.3333, 0.1667, 0.5554], ["N", 0.5, 0.5, 0.5554], ["N", 0.6667, 0.8333, 0.5554], ["N", 0.5, 0.0, 0.5554], ["N", 0.6667, 0.3333, 0.5554], ["N", 0.8333, 0.6667, 0.5554], ["N", 0.8333, 0.1667, 0.5554], ["Ga", 0.0, 0.5, 0.5116], ["Ga", 0.1667, 0.8333, 0.5116], ["Ga", 0.0, 0.0, 0.5116], ["Ga", 0.1667, 0.3333, 0.5116], ["Ga", 0.3333, 0.6667, 0.5116], ["Ga", 0.3333, 0.1667, 0.5116], ["Ga", 0.5, 0.5, 0.5116], ["Ga", 0.6667, 0.8333, 0.5116], ["Ga", 0.5, 0.0, 0.5116], ["Ga", 0.6667, 0.3333, 0.5116], ["Ga", 0.8333, 0.6667, 0.5116], ["Ga", 0.8333, 0.1667, 0.5116], ["N", 0.1667, 0.6667, 0.4973], ["N", 0.3333, 1.0, 0.4973], ["N", 0.1667, 0.1667, 0.4973], ["N", 0.3333, 0.5, 0.4973], ["N", 0.5, 0.8333, 0.4973], ["N", 0.5, 0.3333, 0.4973], ["N", 0.6667, 0.6667, 0.4973], ["N", 0.8333, 1.0, 0.4973], ["N", 0.6667, 0.1667, 0.4973], ["N", 0.8333, 0.5, 0.4973], ["N", 0.0, 0.8333, 0.4973], ["N", 1.0, 0.3333, 0.4973], ["Ga", 0.1667, 0.6667, 0.4535], ["Ga", 0.3333, 1.0, 0.4535], ["Ga", 0.1667, 0.1667, 0.4535], ["Ga", 0.3333, 0.5, 0.4535], ["Ga", 0.5, 0.8333, 0.4535], ["Ga", 0.5, 0.3333, 0.4535], ["Ga", 0.6667, 0.6667, 0.4535], ["Ga", 0.8333, 1.0, 0.4535], ["Ga", 0.6667, 0.1667, 0.4535], ["Ga", 0.8333, 0.5, 0.4535], ["Ga", 0.0, 0.8333, 0.4535], ["Ga", 1.0, 0.3333, 0.4535], ["N", 0.0, 0.5, 0.4392], ["N", 0.1667, 0.8333, 0.4392], ["N", 0.0, 0.0, 0.4392], ["N", 0.1667, 0.3333, 0.4392], ["N", 0.3333, 0.6667, 0.4392], ["N", 0.3333, 0.1667, 0.4392], ["N", 0.5, 0.5, 0.4392], ["N", 0.6667, 0.8333, 0.4392], ["N", 0.5, 0.0, 0.4392], ["N", 0.6667, 0.3333, 0.4392], ["N", 0.8333, 0.6667, 0.4392], ["N", 0.8333, 0.1667, 0.4392], ["Ga", 0.0, 0.5, 0.3954], ["Ga", 0.1667, 0.8333, 0.3954], ["Ga", 0.0, 0.0, 0.3954], ["Ga", 0.1667, 0.3333, 0.3954], ["Ga", 0.3333, 0.6667, 0.3954], ["Ga", 0.3333, 0.1667, 0.3954], ["Ga", 0.5, 0.5, 0.3954], ["Ga", 0.6667, 0.8333, 0.3954], ["Ga", 0.5, 0.0, 0.3954], ["Ga", 0.6667, 0.3333, 0.3954], ["Ga", 0.8333, 0.6667, 0.3954], ["Ga", 0.8333, 0.1667, 0.3954], ["N", 0.1667, 0.6667, 0.381], ["N", 0.3333, 1.0, 0.381], ["N", 0.1667, 0.1667, 0.381], ["N", 0.3333, 0.5, 0.381], ["N", 0.5, 0.8333, 0.381], ["N", 0.5, 0.3333, 0.381], ["N", 0.6667, 0.6667, 0.381], ["N", 0.8333, 1.0, 0.381], ["N", 0.6667, 0.1667, 0.381], ["N", 0.8333, 0.5, 0.381], ["N", 0.0, 0.8333, 0.381], ["N", 1.0, 0.3333, 0.381], ["H", 0.3333, 1.0, 0.3582], ["H", 0.1667, 0.1667, 0.3582], ["H", 0.3333, 0.5, 0.3582], ["H", 0.5, 0.8333, 0.3582], ["H", 0.6667, 0.6667, 0.3582], ["H", 0.6667, 0.1667, 0.3582], ["H", 0.8333, 0.5, 0.3582], ["H", 0.0, 0.8333, 0.3582], ["H", 1.0, 0.3333, 0.3582], ["Ga", 0.9963, 0.5034, 0.0029], ["Ga", 0.1643, 0.8346, 0.9982], ["Ga", 0.9976, 0.003, 0.0075], ["Ga", 0.1637, 0.3399, 0.0013], ["Ga", 0.333, 0.6717, 0.0005], ["Ga", 0.3295, 0.1679, 0.9984], ["Ga", 0.4925, 0.5001, 0.9989], ["Ga", 0.6652, 0.8364, 0.9979], ["Ga", 0.507, 0.0054, 0.9971], ["Ga", 0.6623, 0.338, 0.0005], ["Ga", 0.8251, 0.6674, 0.9975], ["Ga", 0.8355, 0.1772, 0.0001], ["N", 0.1653, 0.6717, 0.0144], ["N", 0.333, 0.0009, 0.0124], ["N", 0.1648, 0.171, 0.0146], ["N", 0.331, 0.5032, 0.0149], ["N", 0.5027, 0.8394, 0.0141], ["N", 0.493, 0.3347, 0.0145], ["N", 0.6612, 0.6683, 0.0133], ["N", 0.8305, 0.0045, 0.0138], ["N", 0.6689, 0.1746, 0.0145], ["N", 0.8288, 0.505, 0.0146], ["N", 0.9955, 0.8335, 0.0137], ["N", 0.9998, 0.3386, 0.0162], ["Ga", 0.1673, 0.6678, 0.058], ["Ga", 0.3341, 1.0, 0.0567], ["Ga", 0.1688, 0.1691, 0.0588], ["Ga", 0.334, 0.501, 0.0581], ["Ga", 0.5007, 0.8348, 0.0574], ["Ga", 0.499, 0.3338, 0.0578], ["Ga", 0.6656, 0.6666, 0.0571], ["Ga", 0.8304, 0.0002, 0.0585], ["Ga", 0.6663, 0.1676, 0.0578], ["Ga", 0.8318, 0.5003, 0.0581], ["Ga", 0.9993, 0.8308, 0.0583], ["Ga", 0.9999, 0.3337, 0.0589], ["N", 0.0, 0.5, 0.0724], ["N", 0.1667, 0.8333, 0.0724], ["N", 0.0, 0.0, 0.0724], ["N", 0.1667, 0.3333, 0.0724], ["N", 0.3333, 0.6667, 0.0724], ["N", 0.3333, 0.1667, 0.0724], ["N", 0.5, 0.5, 0.0724], ["N", 0.6667, 0.8333, 0.0724], ["N", 0.5, 0.0, 0.0724], ["N", 0.6667, 0.3333, 0.0724], ["N", 0.8333, 0.6667, 0.0724], ["N", 0.8333, 0.1667, 0.0724], ["Ga", 0.0, 0.5, 0.1162], ["Ga", 0.1667, 0.8333, 0.1162], ["Ga", 0.0, 0.0, 0.1162], ["Ga", 0.1667, 0.3333, 0.1162], ["Ga", 0.3333, 0.6667, 0.1162], ["Ga", 0.3333, 0.1667, 0.1162], ["Ga", 0.5, 0.5, 0.1162], ["Ga", 0.6667, 0.8333, 0.1162], ["Ga", 0.5, 0.0, 0.1162], ["Ga", 0.6667, 0.3333, 0.1162], ["Ga", 0.8333, 0.6667, 0.1162], ["Ga", 0.8333, 0.1667, 0.1162], ["N", 0.1667, 0.6667, 0.1306], ["N", 0.3333, 1.0, 0.1306], ["N", 0.1667, 0.1667, 0.1306], ["N", 0.3333, 0.5, 0.1306], ["N", 0.5, 0.8333, 0.1306], ["N", 0.5, 0.3333, 0.1306], ["N", 0.6667, 0.6667, 0.1306], ["N", 0.8333, 1.0, 0.1306], ["N", 0.6667, 0.1667, 0.1306], ["N", 0.8333, 0.5, 0.1306], ["N", 0.0, 0.8333, 0.1306], ["N", 1.0, 0.3333, 0.1306], ["Ga", 0.1667, 0.6667, 0.1743], ["Ga", 0.3333, 1.0, 0.1743], ["Ga", 0.1667, 0.1667, 0.1743], ["Ga", 0.3333, 0.5, 0.1743], ["Ga", 0.5, 0.8333, 0.1743], ["Ga", 0.5, 0.3333, 0.1743], ["Ga", 0.6667, 0.6667, 0.1743], ["Ga", 0.8333, 1.0, 0.1743], ["Ga", 0.6667, 0.1667, 0.1743], ["Ga", 0.8333, 0.5, 0.1743], ["Ga", 0.0, 0.8333, 0.1743], ["Ga", 1.0, 0.3333, 0.1743], ["N", 0.0, 0.5, 0.1887], ["N", 0.1667, 0.8333, 0.1887], ["N", 0.0, 0.0, 0.1887], ["N", 0.1667, 0.3333, 0.1887], ["N", 0.3333, 0.6667, 0.1887], ["N", 0.3333, 0.1667, 0.1887], ["N", 0.5, 0.5, 0.1887], ["N", 0.6667, 0.8333, 0.1887], ["N", 0.5, 0.0, 0.1887], ["N", 0.6667, 0.3333, 0.1887], ["N", 0.8333, 0.6667, 0.1887], ["N", 0.8333, 0.1667, 0.1887], ["Ga", 0.0, 0.5, 0.2325], ["Ga", 0.1667, 0.8333, 0.2325], ["Ga", 0.0, 0.0, 0.2325], ["Ga", 0.1667, 0.3333, 0.2325], ["Ga", 0.3333, 0.6667, 0.2325], ["Ga", 0.3333, 0.1667, 0.2325], ["Ga", 0.5, 0.5, 0.2325], ["Ga", 0.6667, 0.8333, 0.2325], ["Ga", 0.5, 0.0, 0.2325], ["Ga", 0.6667, 0.3333, 0.2325], ["Ga", 0.8333, 0.6667, 0.2325], ["Ga", 0.8333, 0.1667, 0.2325], ["N", 0.1667, 0.6667, 0.2468], ["N", 0.3333, 1.0, 0.2468], ["N", 0.1667, 0.1667, 0.2468], ["N", 0.3333, 0.5, 0.2468], ["N", 0.5, 0.8333, 0.2468], ["N", 0.5, 0.3333, 0.2468], ["N", 0.6667, 0.6667, 0.2468], ["N", 0.8333, 1.0, 0.2468], ["N", 0.6667, 0.1667, 0.2468], ["N", 0.8333, 0.5, 0.2468], ["N", 0.0, 0.8333, 0.2468], ["N", 1.0, 0.3333, 0.2468], ["H", 0.3333, 1.0, 0.2696], ["H", 0.1667, 0.1667, 0.2696], ["H", 0.3333, 0.5, 0.2696], ["H", 0.5, 0.8333, 0.2696], ["H", 0.6667, 0.6667, 0.2696], ["H", 0.6667, 0.1667, 0.2696], ["H", 0.8333, 0.5, 0.2696], ["H", 0.0, 0.8333, 0.2696], ["H", 1.0, 0.3333, 0.2696], ["O", 0.1577, 0.2982, 0.6696], ["Zr", 0.1358, 0.5399, 0.7536], ["O", 0.8158, 0.8361, 0.8643], ["O", 0.37, 0.673, 0.6694], ["O", 0.1614, 0.1506, 0.9057], ["N", 0.5087, 0.6409, 0.8456], ["O", 0.6646, 0.7671, 0.7773], ["Zr", 0.9689, 0.654, 0.9305], ["N", 0.0602, 0.0986, 0.8464], ["Zr", 0.9972, 0.7231, 0.7027], ["N", 0.6383, 0.2427, 0.7878], ["N", 0.6144, 0.6279, 0.9085], ["Zr", 0.7151, 0.071, 0.9269], ["O", 0.6244, 0.1724, 0.9015], ["N", 0.8058, 0.6527, 0.9551], ["N", 0.083, 0.0771, 0.7746], ["O", 0.2666, 0.0359, 0.8363], ["Zr", 0.7978, 0.8255, 0.9092], ["O", 0.7304, 0.5248, 0.7807], ["Zr", 0.2022, 0.1829, 0.812], ["Zr", 0.0226, 0.8974, 0.8536], ["O", 0.8598, 0.1827, 0.791], ["O", 0.4393, 0.7213, 0.7241], ["Ti", 0.6519, 0.5054, 0.9343], ["O", 0.302, 0.7065, 0.8402], ["Zr", 0.427, 0.1499, 0.8677], ["Zr", 0.4956, 0.1674, 0.9353], ["O", 0.524, 0.4983, 0.6679], ["Zr", 0.3012, 0.3192, 0.9299], ["O", 0.68, 0.8479, 0.9562], ["N", 0.9771, 0.5001, 0.7872], ["Zr", 0.9924, 0.357, 0.8194], ["N", 0.9313, 0.3479, 0.7346], ["O", 0.7982, 0.5448, 0.7232], ["O", 0.8896, 0.2755, 0.9073], ["O", 0.6241, 0.262, 0.8458], ["O", 0.0103, 0.4821, 0.67], ["O", 0.4635, 0.4934, 0.7913], ["O", 0.6687, 0.8269, 0.6659], ["O", 0.6617, 0.9149, 0.8301], ["Zr", 0.297, 0.8745, 0.8178], ["Zr", 0.4672, 0.1086, 0.761], ["Zr", 0.521, 0.3408, 0.6962], ["O", 0.3603, 0.6753, 0.8959], ["O", 0.5153, 0.9632, 0.786], ["O", 0.3864, 0.2338, 0.7816], ["Zr", 0.3503, 0.3874, 0.753], ["N", 0.1915, 0.4016, 0.7335], ["Ti", 0.7371, 0.6608, 0.7461], ["O", 0.4546, 0.9617, 0.729], ["O", 0.8733, 0.2059, 0.9598], ["O", 0.4091, 0.3187, 0.8418], ["O", 0.3496, 0.1891, 0.6684], ["N", 0.8241, 0.1519, 0.6735], ["Zr", 0.8277, 0.9711, 0.6938], ["Zr", 0.7065, 0.7557, 0.8221], ["O", 0.0014, 0.1315, 0.7163], ["O", 0.1582, 0.3499, 0.9599], ["Zr", 0.5711, 0.3749, 0.8074], ["Zr", 0.5068, 0.8217, 0.8635], ["O", 0.2544, 0.9333, 0.7772], ["Zr", 0.3364, 0.5472, 0.8143], ["O", 0.6425, 0.2946, 0.6692], ["O", 0.9952, 0.9974, 0.6672], ["O", 0.1561, 0.382, 0.9043], ["N", 0.4853, 0.9774, 0.6702], ["N", 0.3059, 0.161, 0.9561], ["N", 0.9967, 0.8236, 0.9019], ["Ti", 0.0202, 0.3762, 0.9386], ["O", 0.4724, 0.987, 0.8461], ["Zr", 0.7848, 0.3898, 0.7531], ["O", 0.7842, 0.4943, 0.908], ["Zr", 0.0126, 0.3323, 0.6931], ["N", 0.5566, 0.043, 0.9566], ["N", 0.3356, 0.0195, 0.9033], ["O", 0.1238, 0.8216, 0.9573], ["Zr", 0.1722, 0.9874, 0.9258], ["N", 0.1238, 0.9431, 0.7167], ["O", 0.7151, 0.02, 0.7274], ["Zr", 0.572, 0.8631, 0.7531], ["N", 0.8472, 0.212, 0.8505], ["O", 0.9862, 0.4968, 0.9619], ["O", 0.3384, 0.2428, 0.7228], ["O", 0.8912, 0.041, 0.9121], ["N", 0.7061, 0.5426, 0.8394], ["Zr", 0.3377, 0.814, 0.6952], ["N", 0.6192, 0.8852, 0.9022], ["Zr", 0.6357, 0.1219, 0.6963], ["Zr", 0.6771, 0.1109, 0.8195], ["O", 0.1027, 0.7717, 0.8345], ["O", 0.1736, 0.4225, 0.8469], ["O", 0.4733, 0.495, 0.9566], ["O", 0.5323, 0.5095, 0.7275], ["O", 0.6274, 0.3477, 0.96], ["Zr", 0.0072, 0.2098, 0.7591], ["N", 0.9645, 0.4967, 0.8499], ["O", 0.1454, 0.6784, 0.7234], ["O", 0.3104, 0.6542, 0.7814], ["O", 0.9326, 0.7608, 0.7525], ["N", 0.4726, 0.331, 0.9038], ["Zr", 0.1726, 0.5618, 0.876], ["N", 0.1652, 0.345, 0.7929], ["O", 0.3499, 0.6826, 0.9605], ["N", 0.7228, 0.7796, 0.7193], ["O", 0.9083, 0.7963, 0.8151], ["N", 0.5961, 0.2482, 0.7276], ["Ti", 0.0962, 0.9287, 0.7575], ["Zr", 0.5383, 0.6608, 0.6931], ["Zr", 0.5514, 0.5006, 0.8693], ["O", 0.058, 0.5484, 0.911], ["Zr", 0.494, 0.7114, 0.9317], ["O", 0.8746, 0.6907, 0.669], ["Zr", 0.7966, 0.3488, 0.8754], ["Zr", 0.1716, 0.1275, 0.6938], ["O", 0.1709, 0.8007, 0.6704], ["Zr", 0.9118, 0.6038, 0.8174], ["Zr", 0.011, 0.1889, 0.8817]]}, "definitions": "The barrier for holes is the channel's valence edge less the insulator's, and that for electrons is the insulator's conduction edge less the channel's. By our own rule, the glass's valence edge passes over one filled level for every 20 anions, which in oxides usually puts it 0.2 to 0.7 eV under the highest, and with nitrogen can put it further. Its conduction edge passes over up to as many empty levels that are spread over fewer than ten atoms.", "run_times": ["r²SCAN and HSE06 on the channel's crystal (4 atoms): 11 s on 16 vCPUs (Intel Xeon).", "melt, quench and vibrations of the glass with PET-MAD, 6 runs (104 atoms): 777 to 2,066 s each on 4 vCPUs (AMD EPYC, Intel Xeon).", "r²SCAN relaxation of the glass in the DFT code, 6 runs (104 atoms): 247 to 752 s each on 16 vCPUs (AMD EPYC, Intel Xeon).", "levels of the glass in the DFT code, once with HSE06 and twice with dielectric-dependent PBE0, 6 runs (104 atoms): 214 to 901 s each on 16 vCPUs (AMD EPYC, Intel Xeon).", "melt and quench of the insulator on the channel with PET-MAD, 10 runs (285 atoms): 660 to 2,384 s each on 16 vCPUs (AMD EPYC, Intel Xeon).", "r²SCAN relaxation of the stack in the DFT code, 10 runs (375 atoms): 342 to 733 s each on 16 vCPUs (AMD EPYC, Intel Xeon)."]}